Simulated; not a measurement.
{"series": "Permittivity and gap: anatase TiO₂ with n times 1 La for Ti and 1 interstitial H, in the lowest arrangement found, stress-free", "what_changes": "the share", "about": "These values are gathered from the members' own records, and the series may have further members that aren't given here. A pair of members is compared in the methods that have both. The methods disagree on it if two put it in opposite orders, each by more than any stated margin, and it's otherwise too close to tell if one is within that margin. Signs are counted likewise. A percentage is null where the mean size is within the margin. Agreement between methods doesn't show that they're right.", "quantities": [{"quantity": "1000 over the mean static permittivity", "methods_and_checks": [{"for": ["n = 0"], "about": "DFT in VASP at 0 K, in small ordered cells, from structures that the learned potential PET-MAD proposed. Each functional has its own relaxations. A ferroelectric cell's permittivity is that of one frozen domain. So a dopant or strain that makes it more polar can lower it here, and yet raise it at room temperature, by bringing the Curie point nearer. No such permittivity has a check against measurements. Of the checks against measurements that bear on such cells, r²SCAN+rVV10 passed 1 and missed 2, as the members' records say."}, {"for": ["n = 1 in 16 formula units, Ti₁₅LaHO₃₂", "n = 1 in 8 formula units, Ti₇LaHO₁₆", "n = 2 in 8 formula units, Ti₆La₂H₂O₁₆"], "about": "DFT in VASP at 0 K, in small ordered cells, from structures that the learned potential PET-MAD proposed. Each functional has its own relaxations. A ferroelectric cell's permittivity is that of one frozen domain. So a dopant or strain that makes it more polar can lower it here, and yet raise it at room temperature, by bringing the Curie point nearer. No such permittivity has a check against measurements. Of the checks against measurements that bear on such cells, r²SCAN+rVV10 passed 1 and missed 3, as the members' records say. It missed the check of changes with doping and alloying. A doped cell is one arrangement in one shape of cell, either of which can decide the sign of a change."}], "members": [{"member": "n = 0", "r²SCAN+rVV10": 21.0, "PBEsol": 19.3, "LDA": 22.4}, {"member": "n = 1 in 16 formula units, Ti₁₅LaHO₃₂", "note": "By formal charges, its ions' shifts give a polarisation in µC/cm² of 2.8 in r²SCAN+rVV10, 2.9 in PBEsol and 5.5 in the LDA.", "r²SCAN+rVV10": 25.0, "PBEsol": 23.3, "LDA": 25.9}, {"member": "n = 1 in 8 formula units, Ti₇LaHO₁₆", "note": "By formal charges, its ions' shifts give a polarisation in µC/cm² of 6.8 in r²SCAN+rVV10, 6.8 in PBEsol and 7.5 in the LDA. Its own record lists a doubt.", "r²SCAN+rVV10": 26.5, "PBEsol": 22.5, "LDA": 31.8}, {"member": "n = 2 in 8 formula units, Ti₆La₂H₂O₁₆", "note": "Its own record lists a doubt.", "r²SCAN+rVV10": 43.6, "PBEsol": 42.4, "LDA": 44.9}], "agreement": {"margin": 0.5, "all methods": {"on_each_member's_sign": {"agree": 4, "disagree": 0}, "on_each_pair's_order": {"agree": 5, "disagree": 1}}, "PBEsol against r²SCAN+rVV10": {"on_each_member's_sign": {"agree": 4, "disagree": 0}, "on_each_pair's_order": {"agree": 5, "disagree": 1}, "mean_difference": -2.15, "mean_absolute_difference_as_percent_of_the_mean_size": 7.4, "mean_absolute_difference_in_changes_between_members_as_percent_of_their_mean_size": 12.1}, "LDA against r²SCAN+rVV10": {"on_each_member's_sign": {"agree": 4, "disagree": 0}, "on_each_pair's_order": {"agree": 6, "disagree": 0}, "mean_difference": 2.22, "mean_absolute_difference_as_percent_of_the_mean_size": 7.7, "mean_absolute_difference_in_changes_between_members_as_percent_of_their_mean_size": 19.2}}}, {"quantity": "the permittivity between fields of ±1 MV/cm along the most polarisable axis", "methods_and_checks": [{"for": ["n = 0"], "about": "DFT in VASP at 0 K, in small ordered cells, from structures that the learned potential PET-MAD proposed. Each functional has its own relaxations. Of the checks against measurements that bear on such cells, r²SCAN+rVV10 passed none and missed 1, as the members' records say."}, {"for": ["n = 1 in 16 formula units, Ti₁₅LaHO₃₂", "n = 1 in 8 formula units, Ti₇LaHO₁₆", "n = 2 in 8 formula units, Ti₆La₂H₂O₁₆"], "about": "DFT in VASP at 0 K, in small ordered cells, from structures that the learned potential PET-MAD proposed. Each functional has its own relaxations. Of the checks against measurements that bear on such cells, r²SCAN+rVV10 passed none and missed 1, as the members' records say. A doped cell is one arrangement in one shape of cell, either of which can decide the sign of a change."}], "members": [{"member": "n = 0", "r²SCAN+rVV10": 57.3, "PBEsol": 62.6, "LDA": 53.1}, {"member": "n = 1 in 16 formula units, Ti₁₅LaHO₃₂", "r²SCAN+rVV10": 49.9, "PBEsol": 53.8, "LDA": 46.2}, {"member": "n = 1 in 8 formula units, Ti₇LaHO₁₆", "note": "Its own record lists a doubt.", "r²SCAN+rVV10": 50.4, "PBEsol": 58.9, "LDA": 37.7}, {"member": "n = 2 in 8 formula units, Ti₆La₂H₂O₁₆", "note": "Its own record lists a doubt.", "r²SCAN+rVV10": 25.9, "PBEsol": 26.8, "LDA": 25.4}], "agreement": {"margin": 1.6, "all methods": {"on_each_member's_sign": {"agree": 4, "disagree": 0}, "on_each_pair's_order": {"agree": 5, "disagree": 1}}, "PBEsol against r²SCAN+rVV10": {"on_each_member's_sign": {"agree": 4, "disagree": 0}, "on_each_pair's_order": {"agree": 5, "disagree": 0, "too_close_to_tell": 1}, "mean_difference": 4.65, "mean_absolute_difference_as_percent_of_the_mean_size": 10.1, "mean_absolute_difference_in_changes_between_members_as_percent_of_their_mean_size": 25.6}, "LDA against r²SCAN+rVV10": {"on_each_member's_sign": {"agree": 4, "disagree": 0}, "on_each_pair's_order": {"agree": 5, "disagree": 0, "too_close_to_tell": 1}, "mean_difference": -5.27, "mean_absolute_difference_as_percent_of_the_mean_size": 11.5, "mean_absolute_difference_in_changes_between_members_as_percent_of_their_mean_size": 39.2}}}, {"quantity": "the gap, in eV", "methods_and_checks": [{"for": ["n = 0"], "about": "DFT in VASP at 0 K, in small ordered cells, from structures that the learned potential PET-MAD proposed. Each functional has its own relaxations, but for the hybrids and any G₀W₀, which are on the r²SCAN+rVV10 structures. Of the checks against measurements that bear on such cells, HSE06 passed 1 and missed none, as the members' records say."}, {"for": ["n = 1 in 16 formula units, Ti₁₅LaHO₃₂", "n = 1 in 8 formula units, Ti₇LaHO₁₆", "n = 2 in 8 formula units, Ti₆La₂H₂O₁₆"], "about": "DFT in VASP at 0 K, in small ordered cells, from structures that the learned potential PET-MAD proposed. Each functional has its own relaxations, but for the hybrids and any G₀W₀, which are on the r²SCAN+rVV10 structures. Of the checks against measurements that bear on such cells, HSE06 passed 1 and missed none, as the members' records say. A doped cell is one arrangement in one shape of cell, either of which can decide the sign of a change."}], "members": [{"member": "n = 0", "r²SCAN+rVV10": 2.55, "PBEsol": 2.14, "LDA": 2.11, "HSE06": 3.69, "dielectric-dependent hybrid": 3.5, "G₀W₀": 3.91}, {"member": "n = 1 in 16 formula units, Ti₁₅LaHO₃₂", "r²SCAN+rVV10": 2.42, "PBEsol": 2.05, "LDA": 2.05, "HSE06": 3.57, "dielectric-dependent hybrid": 3.49}, {"member": "n = 1 in 8 formula units, Ti₇LaHO₁₆", "note": "Its own record lists a doubt.", "r²SCAN+rVV10": 2.85, "PBEsol": 2.39, "LDA": 2.46, "HSE06": 4.03, "dielectric-dependent hybrid": 4.0}, {"member": "n = 2 in 8 formula units, Ti₆La₂H₂O₁₆", "note": "Its own record lists a doubt.", "r²SCAN+rVV10": 3.0, "PBEsol": 2.6, "LDA": 2.54, "HSE06": 4.17, "dielectric-dependent hybrid": 4.39}], "agreement": {"margin": 0.02, "all methods": {"on_each_member's_sign": {"agree": 4, "disagree": 0}, "on_each_pair's_order": {"agree": 5, "disagree": 0, "too_close_to_tell": 1}}, "PBEsol against r²SCAN+rVV10": {"on_each_member's_sign": {"agree": 4, "disagree": 0}, "on_each_pair's_order": {"agree": 6, "disagree": 0}, "mean_difference": -0.41, "mean_absolute_difference_as_percent_of_the_mean_size": 15.2, "mean_absolute_difference_in_changes_between_members_as_percent_of_their_mean_size": 13.7}, "LDA against r²SCAN+rVV10": {"on_each_member's_sign": {"agree": 4, "disagree": 0}, "on_each_pair's_order": {"agree": 6, "disagree": 0}, "mean_difference": -0.415, "mean_absolute_difference_as_percent_of_the_mean_size": 15.3, "mean_absolute_difference_in_changes_between_members_as_percent_of_their_mean_size": 15.7}, "HSE06 against r²SCAN+rVV10": {"on_each_member's_sign": {"agree": 4, "disagree": 0}, "on_each_pair's_order": {"agree": 6, "disagree": 0}, "mean_difference": 1.16, "mean_absolute_difference_as_percent_of_the_mean_size": 42.9, "mean_absolute_difference_in_changes_between_members_as_percent_of_their_mean_size": 6.9}, "dielectric-dependent hybrid against r²SCAN+rVV10": {"on_each_member's_sign": {"agree": 4, "disagree": 0}, "on_each_pair's_order": {"agree": 5, "disagree": 0, "too_close_to_tell": 1}, "mean_difference": 1.14, "mean_absolute_difference_as_percent_of_the_mean_size": 42.1, "mean_absolute_difference_in_changes_between_members_as_percent_of_their_mean_size": 68.6}}}]}